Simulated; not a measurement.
{"formula": "LaTaON2", "space_group": "P2_1/c", "property": "orbital make-up of the electronic states", "method": {"name": "r²SCAN, with Löwdin's projections of the states", "program": "our DFT code", "known_error": "In our tests on 61 crystals, our DFT code and VASP agreed within 0.05 eV on a centre and 1 point on a share nine times in ten, but another choice of orbitals often changes a share by 10 to 60% of itself, and typically moves a centre by 0.1 eV, or by 0.3 for an early metal's d and 0.7 for a metal's p."}, "notes": ["Our DFT code projects the states on free atoms' orbitals, made orthogonal by Löwdin's method, and our own script averages over energy, so counts and shares are approximate.", "A shell's centre is the mean energy of the middle 80% of its filled states, over all its element's atoms, and its marks are the means around their 10% and 90% points. Its count includes its share of the bonds, so a formally empty shell has one too.", "What a shell has below the lowest energy that is counted, as in the 2s bands of N, O and F, is left out, so its count can be short.", "Energies are from the valence-band top, and states are counted down to −12 eV. A shell may have gaps between its marks, so its centre is a mean and needn't be a level. Weight in a distant band can pull a mark far out, and the centre too.", "The shares of the highest filled and the lowest empty state are means over any states that are degenerate with them. Those within 0.3 eV can differ, since a flatter band nearby can outweigh that state.", "The rest of the states lies in shells that aren't named, such as most elements' outer s, or in no orbital, as between the atoms. Most metals' empty p shells aren't projected on, so their neighbours' counts and shares take in part of that weight.", "The d shell of La is wide enough to take in part of the neighbours' states, so its weight in the filled states can be too high.", "The f shell of La is empty in the free atom, so its count is mixed in from other states, and its weight in the filled states depends much on the projection.", "r²SCAN puts the empty f levels of La too low, so their share of the lowest empty states can be too high.", "These states are calculated without spin–orbit coupling, which would split Ta 5d.", "The remaining notes are on the crystal's structure and ground state.", "The gap in r²SCAN is typically 20 to 30% too narrow, by our tests."], "structure": {"cell": {"a": 8.045, "b": 8.17, "c": 11.388, "beta": 134.96}, "sites": [["La", "4e", 0.0221, 0.2433, 0.0103], ["La", "4e", 0.4758, 0.7438, 0.4871], ["Ta", "4e", 0.0165, 0.0075, 0.2617], ["Ta", "4e", 0.493, 0.506, 0.2387], ["O", "4e", 0.22, 0.5382, 0.4993], ["O", "4e", 0.2989, 0.0328, 0.7991], ["N", "4e", 0.0053, 0.7486, 0.2217], ["N", "4e", 0.201, 0.5297, 0.9996], ["N", "4e", 0.2838, 0.0242, 0.283], ["N", "4e", 0.485, 0.246, 0.2117]], "relaxed_in": "r²SCAN", "starting_structure": "a calculated one from the Open Quantum Materials Database"}, "values": {"filled_shells": {"La 5d": {"electrons_per_atom": 1.2, "centre_eV": -3.14, "lower_mark_eV": -5.0, "upper_mark_eV": -1.0}, "La 4f": {"electrons_per_atom": 0.2, "centre_eV": -2.03, "lower_mark_eV": -4.3, "upper_mark_eV": -0.6}, "Ta 5d": {"electrons_per_atom": 2.5, "centre_eV": -3.87, "lower_mark_eV": -5.5, "upper_mark_eV": -1.8}, "O 2p": {"electrons_per_atom": 4.9, "centre_eV": -3.83, "lower_mark_eV": -5.7, "upper_mark_eV": -1.6}, "N 2p": {"electrons_per_atom": 4.1, "centre_eV": -2.46, "lower_mark_eV": -4.6, "upper_mark_eV": -0.7}}, "shares_within_0.3_eV_of_the_valence_band_top_percent": {"N 2p": 83, "La 5d": 6, "Ta 5d": 3, "O 2p": 3, "La 4f": 2, "the rest": 3}, "shares_within_0.3_eV_of_the_conduction_band_bottom_percent": {"Ta 5d": 74, "La 5d": 11, "N 2p": 6, "La 4f": 5, "O 2p": 3, "the rest": 1}, "shares_of_the_highest_filled_state_percent": {"N 2p": 86, "La 5d": 7, "Ta 5d": 2, "La 4f": 1, "O 2p": 1, "the rest": 3}, "shares_of_the_lowest_empty_state_percent": {"Ta 5d": 76, "La 5d": 11, "N 2p": 5, "La 4f": 4, "O 2p": 3, "the rest": 1}}, "ground_state": {"method": "r²SCAN", "program": "our DFT code", "energy_above_hull_meV_per_atom": 10, "magnetic_order": "none"}, "notes_on_the_results": {"notes": ["The remaining notes are on the crystal's structure and ground state.", "The crystal lies 10 meV per atom above another structure of this formula, one from OQMD in space group P1."]}, "run_times": {"this_property": ["Our DFT code, r²SCAN single point with density of states (40 atoms, 3×3×3 k-mesh, 7×7×7 k-mesh for the density of states): 4.4 min on 16 vCPUs (Intel Xeon)."]}}